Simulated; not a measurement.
{"formula": "Hf2ON2", "space_group": "P1", "property": "point defect", "of": {"defect": "F on O's site", "site": ["O", "1a", 0.5558, 0.0291, 0.7769]}, "method": {"name": "HSE06 supercell at one k-point, with the atoms held where r²SCAN left them after a search in PBEsol, and corrected for its size", "program": "VASP 6.6.1, with our DFT code for the band gap and the permittivities, and pydefect 0.10.1 for the correction"}, "notes": ["Only the nearest neighbours are listed, so longer bonds may be left out.", "The remaining notes are on the crystal's structure and ground state.", "The gap in r²SCAN is typically 20 to 30% too narrow, by our tests."], "caution": "Some of these results are doubtful; see the notes after them.", "structure": {"cell": {"a": 8.684, "b": 8.703, "c": 8.708, "alpha": 109.33, "beta": 109.51, "gamma": 109.39}, "sites": [["Hf", "1a", 0, 0, 0], ["Hf", "1a", 0.0101, 0.5, 0.5016], ["Hf", "1a", 0.036, 0.2511, 0.7815], ["Hf", "1a", 0.2265, 0.4716, 0.2614], ["Hf", "1a", 0.2621, 0.2144, 0.4668], ["Hf", "1a", 0.2725, 0.7152, 0.9689], ["Hf", "1a", 0.3003, 0.0375, 0.7523], ["Hf", "1a", 0.4831, 0.7432, 0.7117], ["Hf", "1a", 0.5101, 0.001, 0.4894], ["Hf", "1a", 0.5303, 0.5073, 0.0077], ["Hf", "1a", 0.5488, 0.2533, 0.2856], ["Hf", "1a", 0.7275, 0.9585, 0.2493], ["Hf", "1a", 0.7551, 0.7825, 0.5299], ["Hf", "1a", 0.7696, 0.2968, 0.0369], ["Hf", "1a", 0.7929, 0.5306, 0.7409], ["Hf", "1a", 0.9803, 0.7546, 0.2206], ["O", "1a", 0.0552, 0.9895, 0.766], ["O", "1a", 0.0639, 0.7807, 0.0134], ["O", "1a", 0.2375, 0.7772, 0.7392], ["O", "1a", 0.2675, 0.2704, 0.7287], ["O", "1a", 0.2849, 0.238, 0.2262], ["O", "1a", 0.2885, 0.5127, 0.0482], ["O", "1a", 0.5558, 0.0291, 0.7769], ["O", "1a", 0.7884, 0.2304, 0.2672], ["N", "1a", 0.0089, 0.4627, 0.7349], ["N", "1a", 0.024, 0.5448, 0.2754], ["N", "1a", 0.2409, 0.9575, 0.475], ["N", "1a", 0.2532, 0.4657, 0.5156], ["N", "1a", 0.4645, 0.9669, 0.2257], ["N", "1a", 0.4765, 0.727, 0.45], ["N", "1a", 0.5003, 0.2602, 0.0321], ["N", "1a", 0.5177, 0.7343, 0.9622], ["N", "1a", 0.5436, 0.2743, 0.5446], ["N", "1a", 0.7433, 0.4907, 0.9544], ["N", "1a", 0.7447, 0.7663, 0.7746], ["N", "1a", 0.7518, 0.7271, 0.2706], ["N", "1a", 0.7752, 0.5336, 0.4843], ["N", "1a", 0.7886, 0.047, 0.5361], ["N", "1a", 0.9653, 0.2254, 0.984], ["N", "1a", 0.9786, 0.0157, 0.2351]], "relaxed_in": "r²SCAN", "starting_structure": "a calculated one from the Materials Project"}, "values": {"host_band_gap_eV": 3.16, "stable_charges": null, "transition_levels": [{"charges": "+1/-1", "above_valence_band_eV": null, "below_conduction_band_eV": null}]}, "ground_state": {"method": "r²SCAN", "program": "our DFT code", "energy_above_hull_meV_per_atom": 6, "magnetic_order": "none"}, "notes_on_the_results": {"notes": ["Charges from +1 to −1 were calculated, in a supercell of 80 atoms whose images lie 10.0 Å apart. There, at one mean-value k-point, away from Γ, VASP relaxed 13 defect structures with PBEsol, and then, with r²SCAN, the best at each charge that the defect held. A relaxation stops, often at its first step in the second functional, once it is predicted to gain under 4 meV more in the first or 8 meV in the second, and that gain is counted. One that runs out of steps may have up to 50 meV left. The size correction (after Kumagai and Oba) uses a static permittivity of 24 to 26 by axis. Of three sites it is on the one that is lowest at a charge of +1, by 0.20 and 0.27 eV in PBEsol. Its other charges were started only there, and on another site its levels may differ. Of the eight sites that O has, only three were calculated.", "VASP then ran HSE06 on two of the defect's structures and on the perfect cell, with the atoms held. Those are the states that were stable in r²SCAN or might become so, and the hybrid hasn't tested any other charge. The valence-band top is the perfect cell's highest level, moved by r²SCAN's step from its k-point to the true top, and the gap of 3.2 eV is HSE06's by our DFT code. These values leave out spin–orbit coupling, which hardly changes the ground state's gap.", "The study in r²SCAN has these doubts. At a charge of −1, but for the move of the conduction-band bottom to HSE06's, electrons are bound hardly more deeply than in the perfect crystal, if at all, and may lie on the host. So that charge isn't counted. Whether a charge more negative than +1 is stable isn't known, since that turns on an energy that this method can't give. The hybrid ran only on its structures, so a level beside a charge of −1 isn't settled here either.", "As the Fermi level rises through the gap, the defect's charge seems to go from +1 to −1. (+1/−1) isn't settled, and came out 3.03 eV above the valence-band top and 0.13 eV below the conduction-band bottom. It takes more than one electron at once (negative U), and there the charge 0 lies 0.11 eV higher by a hydrogen-like estimate.", "Counting from the valence-band top, the study from r²SCAN's energies, in the same gap, has (+1/−1) at 2.98 eV. Not all of that study's levels are settled.", "At a charge of +1, it has 4 Hf at 2.27 to 2.46 Å, 1 O at 2.68 Å and 1 N at 2.71 Å, where O had 4 Hf at 2.17 to 2.31 Å, 1 O at 2.73 Å and 1 N at 2.76 Å. At a charge of −1, it has 4 Hf at 2.24 to 2.54 Å, 1 O at 2.68 Å and 1 N at 2.69 Å, where O had 4 Hf at 2.17 to 2.31 Å, 1 O at 2.73 Å and 1 N at 2.76 Å.", "At a charge of −1 the extra electrons spread widely from each of the search's usual starting structures that settled in PBEsol, whose conduction band lies too low. So four distorted starting structures were relaxed again at a k-point where that band lies 0.51 eV higher. The lowest structure that kept those electrons localised was relaxed in r²SCAN at the usual k-point, and kept them there too.", "HSE06 often makes so wide a gap too narrow, by a few tenths of an eV or, in the widest, by over 2 eV, so levels may lie further from one edge or both than is given, and one just inside the true gap may be missed.", "The remaining notes are on the crystal's structure and ground state.", "The crystal lies 6 meV per atom above another structure of this formula, one from the Materials Project in space group P1 too but with its atoms arranged differently."], "on_the_method": {"known_error": "Twenty donors' levels were 0.13 eV from measured ones on average, but the eight deeper than 0.1 eV were 0.3 off and the worst 1.2."}}, "run_times": {"this_property": ["Our DFT code, r²SCAN single point (40 atoms, 3×3×3 k-mesh): 17 s on 16 vCPUs (AMD EPYC).", "Our DFT code, HSE06 single point with band energies (40 atoms, 3×3×3 k-mesh, bands at 3 k-points): 11 min on 32 vCPUs (Intel Xeon).", "Our DFT code, r²SCAN single point with band energies (40 atoms, 48 k-points, bands at 4 k-points): 1.7 min on 16 vCPUs (Intel Xeon).", "Our DFT code, r²SCAN DFPT Γ-point phonons, permittivity and Born charges with their ground state (40 atoms, 3×3×3 k-mesh, further k-points of its own for the field's response): 9.5 min on 16 vCPUs (AMD EPYC).", "pydefect, finite-size charge corrections, 15 runs: 1 to 3 s each on 4 vCPUs, summing to 34 s.", "Its runs, timed or not, include those on the perfect crystal, and the semilocal search for the defect's structures."]}}